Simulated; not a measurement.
{"formula": "InGeTe3", "space_group": "R-3", "property": "band gap under pressure", "method": {"name": "r²SCAN+rVV10, from cells of slightly less and more volume with the shape and atoms relaxed, at 0 K", "program": "dft", "known_error": "In our tests of r²SCAN on nine mostly stiff crystals without moments, the gap's dE/d ln V was on average 1.0 eV from the measured one and its dE/dP 7 meV per GPa, though a soft crystal's error per GPa can be many times that."}, "notes": ["Its molecules, chains or layers are only weakly bound to one another, so the modulus, and any slope per GPa, is rough.", "The slopes leave out spin–orbit coupling, which can change them.", "The remaining notes are on the crystal's structure and ground state.", "Without spin–orbit coupling, a narrow gap in r²SCAN+rVV10 of a compound of Sb, Te, Hg or Tl can be too wide as well as too narrow.", "With spin–orbit coupling a gap in r²SCAN+rVV10 is usually too narrow, so it needn't be nearer the real one than the gap without."], "caution": "Some of these results are doubtful; see the notes after them.", "values": {"gap_slope_with_pressure_meV_per_GPa": null, "gap_slope_with_log_volume_eV": null, "least_direct_gap_slope_with_log_volume_eV": null, "hydrostatic_bulk_modulus_GPa": 22.6}, "structure": {"cell": {"a": 7.144, "c": 21.591}, "sites": [["In", "6c", 0, 0, 0.1664], ["Ge", "6c", 0, 0, 0.4442], ["Te", "18f", 0.0012, 0.348, 0.4119]], "relaxed_in": "r²SCAN+rVV10", "starting_structure": "a calculated one from the Open Quantum Materials Database"}, "ground_state": {"method": "r²SCAN+rVV10", "program": "dft", "energy_above_hull_meV_per_atom": 0, "band_gap_eV": 0.87, "band_gap_with_spin_orbit_eV": 0.71, "magnetic_order": "none"}, "notes_on_the_results": {"notes": ["With 2% less and more volume (steps of 0.02 in ln V), and the shape and atoms relaxed, the pressure changes by +0.50 and −0.40 GPa, which is a bulk modulus of 22.6 GPa. Each 1% of volume changes a by 0.15% and c by 0.70%.", "The r²SCAN+rVV10 gap changes by −34 meV when squeezed and by +1 meV when stretched. Those make no single slope. The squeezed side alone gives a dE/d ln V of 1.71 eV and the stretched side 0.05, and neither counts as a result.", "The least direct gap changes by −66 meV when squeezed and by −12 meV when stretched. Those make no single slope. The squeezed side alone gives a dE/d ln V of 3.31 eV and the stretched side −0.62, and neither counts as a result."]}, "run_times": {"this_property": ["r²SCAN+rVV10 relaxation in a fixed cell, 5 runs (10 atoms, 128 k-points): from 9 s (2 steps) to 13 s (4 steps) on 16 vCPUs (AMD EPYC), summing to 58 s.", "r²SCAN+rVV10 single point with band energies, 3 runs (10 atoms, 81 k-points, bands at 14 k-points): 14 to 15 s each on 4 vCPUs (AMD EPYC), summing to 44 s.", "Together these used 18 vCPU-minutes."]}}